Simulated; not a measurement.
{"formula": "Ba3B2S6", "space_group": "C2/c", "property": "large polarons", "method": {"name": "r²SCAN+rVV10, by Fröhlich's model and Feynman's solution of it, from the band masses, the Born charges and the vibrations at Γ, with the response to a field in r²SCAN", "program": "dft", "known_error": "In our tests on six simple semiconductors and halides, the electrons' coupling lay within 20% of the value that follows from measurements in five (listed by Devreese, arXiv:cond-mat/0004497) and was half of it in CuCl (whose measured phonon we took from memory), and holes, edges of d or f bands and compounds of Pb, Bi or Po weren't tested."}, "notes": ["Masses are in electron masses, at the polar phonons' energy from each band edge, and α is the Fröhlich coupling. The model leaves out short-range forces, which can trap a carrier whatever its α.", "Here k is in the reciprocal vectors of the cell that is given.", "The remaining notes are on the crystal's structure and ground state.", "The gap in r²SCAN+rVV10 is typically 20 to 30% too narrow, by our tests."], "structure": {"cell": {"a": 10.738, "b": 6.823, "c": 16.043, "beta": 100.79}, "sites": [["Ba", "4e", 0, 0.0179, 0.25], ["Ba", "8f", 0.1631, 0.4867, 0.5872], ["B", "8f", 0.1382, 0.3989, 0.8652], ["S", "8f", 0.0774, 0.2087, 0.9286], ["S", "8f", 0.1117, 0.3451, 0.3909], ["S", "8f", 0.2192, 0.316, 0.7818]], "relaxed_in": "r²SCAN+rVV10", "starting_structure": "a guess, made by putting other elements into another crystal's structure, and relaxing or resizing it with learned potentials"}, "values": {"electron_frohlich_coupling": 2.75, "electron_polaron_binding_meV": 79, "electron_polaron_mass_m_e": 1.7, "hole_frohlich_coupling": 4.16, "hole_polaron_binding_meV": 120, "hole_polaron_mass_m_e": null, "mean_longitudinal_polar_phonon_meV": 27}, "ground_state": {"method": "r²SCAN+rVV10", "program": "dft", "energy_above_hull_meV_per_atom": 11, "magnetic_order": "none"}, "notes_on_the_results": {"notes": ["ε∞ is 4.19 and ε₀ is 8.64, and 1/ε∞ − 1/ε₀, as a mean over directions, is 0.123. The longitudinal polar modes that screen most lie between 20 and 98 meV. One mean stands for them only roughly.", "Electrons, at Γ: the conductivity mass is 0.94, and α uses ⟨√m⟩² = 0.96. Summed over the polar modes, α is 2.75, and with a mean phonon of 28 meV the length √(ħ/2mω) is 12.0 Å. The polaron is bound by 78.9 meV, and its mass is 1.7.", "Holes, at a point near k = (0.39, 0, 0.33): the conductivity mass is 1.4, and α uses ⟨√m⟩² = 2.0. Summed over the polar modes, α is 4.16, and with a mean phonon of 27 meV the length √(ħ/2mω) is 8.4 Å. The polaron is bound by 120 meV, and its mass is 5.3. With the band's anisotropy, the coupling adds to the polaron's mass, to first order, as α = 5.28 would in a round band. By direction and band, the masses run from about 0.86 to 19 or more, so one mass stands for them only roughly. The conductivity mass and the polaron's mass are unsure, since they depend on how the band is interpolated and averaged between the calculated directions. The band is no ellipsoid, and by a rough estimate its warping could change the polaron's mass by over a fifth. So the polaron's mass counts as no value. At Γ the valence bands are within 0.03 eV of this edge, which a parabola with that conductivity mass wouldn't be, so the holes' values are rough.", "Each band within 0.12 eV of an edge is calculated out to 0.4 Å⁻¹ from it, and interpolated smoothly between the calculated directions. The conductivity mass is from the carriers' mean squared speed in those bands, by Boltzmann's weights. Their kT is set to two fifths of the phonons' energy, so that a parabolic band's current would be carried at that energy.", "For the coupling and the range of masses, a band is taken as a parabola in each direction, which understates α and the polaron's mass where it flattens further out. Where it doesn't reach the phonons' energy, the parabola is fitted where it comes nearest to that, and is rough. In the coupling, a split-off band counts by its Boltzmann factor at 300 K, or is left out if it's over 0.04 eV away and flat in some direction. A polaron's mass is the conductivity mass times the factor that Feynman's whole solution gives for the ellipsoid that best fits its band."]}, "run_times": {"this_property": ["r²SCAN+rVV10 finite-difference Γ-point phonons with their ground state (22 atoms, 30 k-points): 5.2 min on 16 vCPUs (Intel Xeon).", "r²SCAN DFPT permittivity and Born charges with their ground state (22 atoms, 30 k-points, further k-points of its own for the field's response): 29 s on 16 vCPUs (AMD EPYC).", "r²SCAN+rVV10 single point with band energies, 2 runs (22 atoms, 24 k-points): 11 s (bands at 105 k-points) and 45 s (bands at 196 k-points) on 16 vCPUs.", "r²SCAN+rVV10 single point with band energies (22 atoms, 24 k-points, bands at 197 k-points): 57 s on 16 vCPUs (Intel Xeon).", "Together these used 2.0 vCPU-hours."]}}